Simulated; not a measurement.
{"formula": "PbMoO3(SeO3)", "space_group": "P-1", "property": "Bader charges", "method": {"name": "r²SCAN, with Bader's analysis of the density", "program": "our DFT code", "known_error": "In our tests on over 100 crystals, our DFT code's and VASP's mean charges of an element differed by 0.01 e in the median, and by about 0.3 e at most, in perchlorates, where our DFT code's match a calculation with all the electrons."}, "notes": ["Sites are numbered by element in the order of the structure's list, and are given only where an element's atoms differ by 0.05 e or more.", "A Bader charge is not an oxidation state: in a salt it's usually smaller, and in an alloy it also counts how the atoms share the space.", "Our own script averages the atoms' charges, and gives any maximum of the density on a bond between two like atoms of a non-metal or metalloid to those atoms.", "The values leave out spin–orbit coupling.", "The remaining notes are on the crystal's structure and ground state.", "The gap in r²SCAN is typically 20 to 30% too narrow, by our tests."], "values": {"mean_charges_e": {"Pb": 1.55, "Mo": 2.81, "Se": 2.1, "O": -1.08}, "charges_of_unlike_sites_e": {"Pb1": 1.58, "Pb2": 1.52, "O1": -1.17, "O2": -1.17, "O3": -1.16, "O4": -1.16, "O5": -1.12, "O6": -1.17, "O7": -1.18, "O8": -0.87, "O9": -0.86, "O10": -1.12, "O11": -0.99, "O12": -0.94}, "mean_basin_volumes_Å3": {"Pb": 20.9, "Mo": 9.1, "Se": 15.2, "O": 14.5}}, "structure": {"cell": {"a": 6.907, "b": 7.248, "c": 10.938, "alpha": 99.59, "beta": 100.19, "gamma": 90.06}, "sites": [["Pb", "2i", 0.1565, 0.2069, 0.344], ["Pb", "2i", 0.2551, 0.3623, 0.0105], ["Mo", "2i", 0.3402, 0.058, 0.7043], ["Mo", "2i", 0.3357, 0.554, 0.6966], ["Se", "2i", 0.1132, 0.6908, 0.2825], ["Se", "2i", 0.2097, 0.8587, 0.9662], ["O", "2i", 0.0173, 0.1111, 0.692], ["O", "2i", 0.0246, 0.478, 0.6772], ["O", "2i", 0.0296, 0.1761, 0.1079], ["O", "2i", 0.0665, 0.6317, 0.1217], ["O", "2i", 0.2359, 0.7893, 0.676], ["O", "2i", 0.2932, 0.031, 0.8947], ["O", "2i", 0.3151, 0.6592, 0.9012], ["O", "2i", 0.3074, 0.0622, 0.5462], ["O", "2i", 0.3255, 0.4511, 0.5434], ["O", "2i", 0.3612, 0.3161, 0.7701], ["O", "2i", 0.4122, 0.3872, 0.2557], ["O", "2i", 0.415, -0.0015, 0.2595]], "relaxed_in": "r²SCAN", "starting_structure": "a measured one from the Crystallography Open Database"}, "ground_state": {"method": "r²SCAN", "program": "our DFT code", "energy_above_hull_meV_per_atom": 0, "magnetic_order": "none"}, "run_times": {"this_property": ["Our DFT code, r²SCAN single point with Bader charges (36 atoms, 80 k-points): 41 s on 16 vCPUs (AMD EPYC)."]}}